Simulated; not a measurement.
{"formula": "Sc3ZrCo8", "space_group": "R3m", "property": "relaxed structure and formation energy", "method": {"name": "r²SCAN", "program": "dft", "known_error": "On magnetic metals in our tests, it missed measured formation enthalpies by 0.08 eV per atom and volumes by 2% on average. Its competing phases and elements may have used any of our builds. Put on one zero, their energies agreed within 0.13 meV per atom in nine of ten, but about one magnetic run in fifty ended in another state."}, "notes": ["A learned potential took the relaxation's first steps, and DFT finished it. No distortion of lower symmetry was looked for, except any that an order of spins or orbitals brings, so the crystal may be unstable against one.", "The hull is built from a list of measured and predicted phases of these elements, in the same method. Most of those were relaxed by a learned potential and then loosely by DFT, which in a few left the potential's cell as it was.", "In our tests the cohesive energies of 22 transition metals missed by 0.4 eV per atom on average, and a compound carries its elements' errors in proportion.", "The states at the Fermi level are averaged over about 0.1 eV.", "A label such as Sc1 counts that element's sites, in the structure's order.", "The formation energy is relative to hcp Sc (ferromagnetic in r²SCAN, unlike the real metal; the moments lower that metal by about 40 meV per Sc atom), ω-Zr (lower in r²SCAN than its usual form) and ferromagnetic fcc Co (lower in r²SCAN than its usual form).", "Our list of phases has no other structure of this formula, so none was compared.", "r²SCAN puts the magnetic metals Cr, Fe and Co too low in energy beside many of their compounds, so one that has been made can seem unstable, most of all where that element is among its competing phases. In our tests, the formation energies of CoSb, Co₂P, Zr₂Co, HfCo₂, FeGe, FeSi and Cr₃Si lay about 0.1 to 0.2 eV per atom above measured ones, but those of Pt's alloys with Cr or Fe (CrPt₃, FePt, FePt₃ and Fe₃Pt) lay about as far below.", "r²SCAN can give a metal moments that are too large, or that the real one lacks, and can choose the wrong order."], "structure": {"cell": {"a": 4.88, "c": 23.907}, "sites": [["Sc", "3a", 0, 0, 0], ["Sc", "3a", 0, 0, 0.1242], ["Sc", "3a", 0, 0, 0.4977], ["Zr", "3a", 0, 0, 0.6233], ["Co", "3a", 0, 0, 0.3115], ["Co", "3a", 0, 0, 0.8112], ["Co", "9b", 0.1665, 0.8335, 0.8948], ["Co", "9b", 0.1667, 0.8333, 0.3945]], "relaxed_in": "r²SCAN", "before_relaxation": {"source": "a calculated one from the Alexandria database", "space_group": "R3m", "cell": {"a": 4.878, "c": 23.894}, "sites": [["Sc", "3a", 0, 0, 0], ["Sc", "3a", 0, 0, 0.1242], ["Sc", "3a", 0, 0, 0.4973], ["Zr", "3a", 0, 0, 0.6231], ["Co", "3a", 0, 0, 0.3113], ["Co", "3a", 0, 0, 0.8111], ["Co", "9b", 0.1662, 0.8338, 0.8946], ["Co", "9b", 0.1667, 0.8333, 0.3944]]}}, "values": {"formation_energy_eV_per_atom": -0.262, "energy_above_hull_meV_per_atom": 7, "cohesive_energy_eV_per_atom": 4.89, "band_gap_eV": 0.0, "states_at_fermi_level_per_eV_per_atom": 0.96, "unenhanced_sommerfeld_coefficient_mJ_per_K2_per_mol_of_atoms": 2.26, "density_g_per_cm3": 7.05, "volume_Å3_per_atom": 13.7, "magnetic_order": "ferromagnetic", "kind_of_order_is_decided_in_this_method": true, "net_moment_μB_per_formula_unit": 7.98, "dimensions_of_bonding": 3, "is_polar": true, "nearest_neighbours_Å": {"Co–Co": 2.43, "Sc–Co": 2.84, "Zr–Co": 2.85}, "neighbours": {"Sc1": "12 Co (6 at 2.84, 3 at 2.87 and 3 at 2.88 Å), 1 Sc at 2.97 Å and 3 Zr at 3.00 Å", "Sc2": "12 Co (6 at 2.86 and 6 at 2.87 Å) and 4 Sc (1 at 2.97 and 3 at 2.98 Å)", "Sc3": "12 Co (3 at 2.84, 3 at 2.86 and 6 at 2.88 Å), 3 Sc at 2.98 Å and 1 Zr at 3.00 Å", "Zr": "12 Co (6 at 2.85, 3 at 2.86 and 3 at 2.87 Å) and 4 Sc at 3.00 Å", "Co1": "6 Co (3 at 2.43 and 3 at 2.44 Å), 3 Zr at 2.86 Å and 3 Sc at 2.87 Å [icosahedron]", "Co2": "6 Co at 2.44 Å and 6 Sc at 2.86 Å [icosahedron]", "Co3": "6 Co at 2.44 Å, 2 Zr at 2.85 Å and 4 Sc (1 at 2.86 and 3 at 2.88 Å) [icosahedron]", "Co4": "6 Co (1 at 2.43 and 5 at 2.44 Å), 5 Sc (3 at 2.84 and 2 at 2.87 Å) and 1 Zr at 2.87 Å [icosahedron]"}, "lowest_mixture_of_other_formulas": [{"formula": "ScCo2", "space_group": "Fd-3m", "share_of_atoms": 0.681, "formation_energy_eV_per_atom": -0.275, "structure_is_from": "the Materials Project"}, {"formula": "Zr6Co23", "space_group": "Fm-3m", "share_of_atoms": 0.181, "formation_energy_eV_per_atom": -0.195, "structure_is_from": "the Materials Project"}, {"formula": "ScZr2Co3", "space_group": "P-3m1", "share_of_atoms": 0.138, "formation_energy_eV_per_atom": -0.339, "structure_is_from": "Alexandria"}], "energy_above_that_mixture_meV_per_atom": 7}, "notes_on_the_results": {"notes": ["The relaxed crystal is itself among the listed phases, one from Alexandria."]}, "run_times": {"relaxation_and_ground_state": ["The learned potential PET-OMat, first guess at the structure, which DFT may not use (12 atoms): 13 s on 4 vCPUs (Intel Xeon).", "r²SCAN single point, 2 runs (12 atoms, spin-polarised): 48 s (64 k-points) and 88 s (256 k-points, light settings) on 4 vCPUs (AMD EPYC).", "r²SCAN single point, 2 runs (12 atoms, 256 k-points, spin-polarised, light settings): 84 s to 1.8 min each on 16 vCPUs (AMD EPYC).", "r²SCAN relaxation, 6 runs (spin-polarised): from 21 s (12 atoms, 256 k-points, 5 steps) to 67 s (12 atoms, 256 k-points, 7 steps) on 16 vCPUs (AMD EPYC), summing to 3.6 min.", "r²SCAN single point, 7 runs (12 atoms, 256 k-points, light settings): from 17 s to 42 s (spin-polarised) on 4 vCPUs (AMD EPYC), summing to 4.0 min.", "r²SCAN single point, 15 runs (spin-polarised): from 20 s (24 atoms, 128 k-points, light settings) to 42 s (24 atoms, 392 k-points) on 16 vCPUs (AMD EPYC), summing to 7.1 min.", "r²SCAN single point, with its SCF unconverged, 2 runs (12 atoms, 256 k-points, spin-polarised, light settings): 6.4 to 6.7 min each on 4 vCPUs (AMD EPYC).", "r²SCAN single point with band energies (12 atoms, 784 k-points, bands at 154 k-points, spin-polarised): 51 s on 16 vCPUs (AMD EPYC).", "Together these used 5.2 vCPU-hours."]}}